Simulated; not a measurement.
{"material": "amorphous Al₅₃B₃₉Li₈ oxide", "family": "silicate glasses and oxynitrides", "design": {"base": "Al", "second": "B", "second_percent": 39, "third": "Li", "third_percent": 8, "fourth": null, "fourth_percent": 0, "nitrogen": 0}, "nominal_atomic_percent": {"Al": 21.9, "B": 16.12, "Li": 3.31, "O": 58.68}, "method": "One cell of this glass, which learned potentials quenched from the melt and DFT then relaxed. One cell's values scatter about the glass's. Springs kept the hot anions from pairing. So fast a quench leaves more disorder than a real glass has, and the composition may really crystallise or unmix. VASP then calculated the cells in r²SCAN+rVV10 at one k-point, without spin. A cell counts as relaxed if no force is over 0.15 eV/Å. A learned potential proposes how the ions follow a strain or a field, and directions in which it slides are pinned. That can leave one cell's modulus a fifth too high. The moduli are Voigt's averages, an upper bound. Neighbours are counted within 1.32 times the cation's usual distance to its three nearest anions, and their means are over the cations. The mean bond length averages each kind of bond's median. The formation energy is from the elements' crystals and molecules, whose runs had their own cutoff and k-meshes, with no correction. The electrons' responses are plain r²SCAN's. The spectrum is of independent electrons on a finer mesh, with the empty bands raised by HSE06's shift. Tauc's line is fitted where α is 30,000 to 200,000 per cm, and no gap is given where it ends well below the cells' lowest transitions. The index is at 633 nm, from ε∞ in a finite field, with that spectrum's dispersion.", "check_against_measurements": {"summary": "Against measurements on dense films and bulk glasses of oxides and oxynitrides, this method's mean error, and its root-mean-square error in a change, were: density 1% low and 5% (45 cases); Young's modulus 18% low and 21% (29 cases); index 1% high and 3% (34 cases); dielectric constant κ 3% low and 37% (76 cases); Tauc gap 13% low and 23% (31 cases, and 1 with no value). Over amorphous materials of all sorts, they were 1% high and 2% for 50 bond lengths, and 1% high and 13% for 53 coordination numbers. No formation energy or thermal conductivity was compared.", "properties": {"density": {"bar": "met", "least_change_taken_as_resolved": "12%"}, "Young's modulus": {"bar": "missed, with an error in a change of 21% (23% among films), against a bar of 11% and 64% for predicting no change", "least_change_taken_as_resolved": "26%"}, "refractive index": {"bar": "missed, with an error in a change of 4.1% among films, against a bar of 3.5% and 19% for predicting no change", "least_change_taken_as_resolved": "7%"}, "dielectric constant κ": {"bar": "missed, with an error in a change of 37% (45% among films), against a bar of 15% and 90% for predicting no change", "least_change_taken_as_resolved": "57%"}, "Tauc gap": {"bar": "missed, with an error in a change of 23%, against a bar of 9% and 39% for predicting no change", "least_change_taken_as_resolved": "26%"}, "mean bond length": {"bar": "missed, with an error in a change of 2.7% among films, against a bar of 2% and 22% for predicting no change", "least_change_taken_as_resolved": "4%"}, "mean coordination number": {"bar": "missed, with an error in a change of 13% (15% among films), against a bar of 10% and 69% for predicting no change", "least_change_taken_as_resolved": "17%"}}}, "atoms_in_the_cell": {"Al": 23, "B": 16, "Li": 3, "O": 60}, "density_g_per_cm3": 2.574, "youngs_modulus_gpa": 74.258, "mean_coordination": 3.952, "mean_bond_length_angstrom": 1.698, "formation_energy_ev_per_atom": -2.909, "static_dielectric_constant": 7.319, "refractive_index": 1.583, "tauc_gap_ev": 6.506, "bulk_modulus_gpa": 51.827, "shear_modulus_gpa": 29.44, "electronic_dielectric_constant": 2.475, "hse06_gap_between_levels_at_gamma_ev": 6.257, "failures": [], "structure_from_the_learned_potential": {"cubic_cell_side_angstrom": 10.476, "positions_angstrom": {"Al": [[8.113, 9.655, 8.819], [0.984, 4.071, 1.293], [3.304, 2.059, 5.506], [5.6, 3.22, 6.928], [10.455, 5.822, 5.992], [9.198, 8.327, 6.068], [4.646, 7.813, 1.653], [7.95, 2.111, 8.963], [2.662, 5.082, 6.837], [10.032, 0.517, 6.879], [8.242, 0.736, 1.319], [6.42, 5.302, 2.749], [3.936, 3.497, 2.899], [3.614, 5.426, 0.669], [1.536, 7.135, 0.595], [3.895, 7.552, 6.821], [3.081, 9.517, 9.507], [7.07, 2.647, 3.023], [5.845, 9.62, 10.37], [1.027, 7.344, 8.348], [7.929, 8.055, 1.592], [0.759, 3.133, 6.922], [3.014, 2.01, 0.378]], "B": [[1.842, 5.118, 3.901], [4.296, 5.745, 4.549], [7.385, 4.412, 7.973], [0.418, 1.221, 1.575], [3.259, 9.859, 6.548], [8.287, 6.369, 4.03], [9.335, 7.416, 9.848], [8.638, 3.534, 0.914], [3.701, 9.154, 4.09], [8.523, 4.007, 4.855], [5.099, 1.68, 9.192], [10.403, 9.267, 1.575], [6.57, 8.186, 7.667], [3.327, 0.918, 2.948], [1.356, 1.043, 8.715], [5.042, 5.074, 8.683]], "Li": [[10.205, 4.66, 9.26], [6.486, 6.321, 10.304], [9.549, 1.394, 4.378]], "O": [[0.766, 10.361, 1.393], [1.825, 8.237, 9.674], [4.974, 2.337, 5.66], [5.486, 5.983, 4.112], [1.726, 5.333, 0.283], [5.389, 6.023, 1.453], [4.244, 2.564, 9.699], [10.471, 1.913, 5.994], [6.461, 5.071, 8.826], [9.81, 4.148, 0.683], [1.037, 2.365, 8.535], [3.308, 4.958, 3.78], [3.334, 3.723, 1.289], [7.861, 5.07, 4.164], [4.421, 4.419, 7.636], [1.103, 4.532, 2.969], [6.546, 8.639, 8.976], [5.626, 3.634, 3.068], [4.23, 8.892, 0.204], [7.692, 3.954, 1.823], [6.312, 8.616, 1.34], [3.546, 8.893, 5.514], [9.721, 1.505, 2.174], [0.824, 4.872, 7.372], [5.613, 7.524, 7.059], [10.464, 7.4, 6.9], [7.737, 6.889, 2.902], [3.448, 9.181, 7.73], [10.346, 6.553, 9.5], [9.557, 4.359, 5.634], [7.796, 8.576, 7.124], [7.475, 0.048, 10.284], [9.12, 6.956, 4.919], [3.814, 6.075, 5.763], [8.159, 2.78, 4.414], [4.363, 8.342, 3.326], [0.349, 7.994, 1.572], [4.987, 0.349, 9.358], [7.011, 4.201, 6.696], [6.971, 1.078, 2.41], [3.069, 6.943, 1.467], [3.136, 2.123, 3.693], [1.281, 2.235, 1.126], [9.438, 8.674, 9.331], [0.793, 0.023, 8.029], [8.321, 2.331, 0.215], [2.393, 3.405, 6.155], [1.414, 5.801, 4.97], [2.329, 0.691, 9.679], [9.016, 9.484, 1.741], [8.622, 0.735, 8.042], [2.911, 0.627, 6.377], [6.192, 2.205, 8.401], [4.355, 5.746, 9.591], [3.083, 10.315, 3.729], [8.474, 3.787, 8.517], [8.314, 7.042, 0.207], [9.63, 9.892, 5.607], [2.546, 6.706, 7.641], [3.688, 1.01, 1.678]]}}, "structure_relaxed_by_dft": {"cubic_cell_side_angstrom": 10.461, "positions_angstrom": {"Al": [[8.107, 9.641, 8.805], [0.967, 4.065, 1.283], [3.285, 2.07, 5.491], [5.599, 3.22, 6.898], [10.455, 5.838, 5.977], [9.188, 8.324, 6.054], [4.639, 7.804, 1.66], [7.938, 2.098, 8.947], [2.691, 5.072, 6.87], [10.015, 0.527, 6.844], [8.221, 0.727, 1.32], [6.416, 5.279, 2.756], [3.921, 3.497, 2.9], [3.625, 5.414, 0.676], [1.537, 7.115, 0.606], [3.883, 7.551, 6.813], [3.064, 9.502, 9.505], [7.05, 2.629, 3.055], [5.836, 9.602, 10.357], [1.028, 7.329, 8.344], [7.913, 8.035, 1.602], [0.735, 3.161, 6.87], [3.014, 2.009, 0.367]], "B": [[1.829, 5.125, 3.878], [4.286, 5.746, 4.544], [7.399, 4.405, 7.951], [0.417, 1.221, 1.557], [3.252, 9.863, 6.555], [8.28, 6.348, 4.037], [9.321, 7.397, 9.84], [8.614, 3.529, 0.92], [3.684, 9.133, 4.092], [8.514, 3.988, 4.894], [5.088, 1.685, 9.162], [10.388, 9.246, 1.573], [6.561, 8.161, 7.661], [3.304, 0.906, 2.934], [1.349, 1.051, 8.679], [5.053, 5.079, 8.669]], "Li": [[10.215, 4.636, 9.235], [6.477, 6.305, 10.295], [9.522, 1.351, 4.362]], "O": [[0.767, 10.343, 1.378], [1.811, 8.227, 9.676], [4.961, 2.348, 5.627], [5.49, 5.967, 4.123], [1.729, 5.317, 0.28], [5.382, 6.006, 1.465], [4.22, 2.572, 9.651], [0.025, 1.903, 5.946], [6.475, 5.072, 8.803], [9.783, 4.147, 0.681], [1.027, 2.377, 8.488], [3.3, 4.96, 3.767], [3.363, 3.71, 1.277], [7.863, 5.048, 4.181], [4.425, 4.422, 7.618], [1.107, 4.487, 2.96], [6.539, 8.628, 8.968], [5.612, 3.619, 3.087], [4.219, 8.877, 0.209], [7.674, 3.939, 1.846], [6.302, 8.603, 1.344], [3.537, 8.889, 5.518], [9.703, 1.506, 2.157], [0.848, 4.893, 7.36], [5.596, 7.494, 7.066], [10.457, 7.41, 6.895], [7.732, 6.867, 2.906], [3.442, 9.18, 7.737], [10.328, 6.532, 9.484], [9.561, 4.348, 5.672], [7.791, 8.551, 7.117], [7.465, 0.053, 10.266], [9.109, 6.941, 4.928], [3.784, 6.08, 5.752], [8.143, 2.76, 4.447], [4.364, 8.327, 3.334], [0.346, 7.97, 1.579], [4.985, 0.357, 9.353], [7.015, 4.2, 6.67], [6.972, 1.062, 2.437], [3.069, 6.929, 1.471], [3.115, 2.119, 3.678], [1.28, 2.239, 1.105], [9.424, 8.661, 9.333], [0.782, 0.024, 7.998], [8.288, 2.33, 0.214], [2.387, 3.429, 6.127], [1.382, 5.85, 4.907], [2.323, 0.699, 9.649], [8.998, 9.467, 1.74], [8.617, 0.733, 8.02], [2.912, 0.648, 6.378], [6.184, 2.207, 8.366], [4.369, 5.743, 9.586], [3.053, 10.29, 3.722], [8.481, 3.767, 8.494], [8.298, 7.023, 0.218], [9.595, 9.892, 5.573], [2.556, 6.705, 7.656], [3.672, 0.993, 1.663]]}}, "run_times": ["melt and quench on the learned potential PET-MAD-S 1.6 (with VASP's single points, to correct its pressure), 6 runs (97 to 102 atoms): 5,328 to 11,191 s each on 4 vCPUs (AMD EPYC).", "r²SCAN+rVV10 relaxation in VASP, 6 runs (97 to 102 atoms): 244 to 398 s each on 16 vCPUs (AMD EPYC, Intel Xeon).", "r²SCAN response to a field in VASP, 4 runs (97 to 102 atoms): 649 to 1,079 s each on 16 vCPUs (AMD EPYC).", "r²SCAN+rVV10 force constants in VASP, 4 runs (97 to 102 atoms): 306 to 561 s each on 16 vCPUs (AMD EPYC, Intel Xeon).", "r²SCAN+rVV10 elastic constants in VASP, 6 runs (97 to 102 atoms): 533 to 837 s each on 16 vCPUs (AMD EPYC, Intel Xeon).", "HSE06 levels in VASP, 4 runs (97 to 102 atoms): 81 to 112 s each on 16 vCPUs (AMD EPYC, Intel Xeon).", "r²SCAN optical spectrum in VASP, 4 runs (97 to 102 atoms): 265 to 402 s each on 16 vCPUs (AMD EPYC, Intel Xeon)."]}